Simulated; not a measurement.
{"formula": "Zr2Pd2InBi", "space_group": "I-42d", "property": "Seebeck coefficient against doping and temperature", "of": {"carriers": "electrons"}, "method": {"name": "Boltzmann equation at a constant relaxation time, on HSE06's bands with spin–orbit coupling, as our own script fitted them to its levels and r²SCAN's", "program": "The DFT code and BoltzTraP2 26.3.1", "known_error": "In our tests on 16 doped crystals with gaps under 1 eV in r²SCAN, it missed 66 measured coefficients by 20 μV/K in the median, and nine in ten by under 70."}, "notes": ["BoltzTraP2 interpolated the bands from 201 k-points that symmetry leaves distinct, and misses further points near the edges by about 3 meV.", "In an intermetallic compound of a transition metal, HSE06 can make the gap far too wide.", "The undoped values hang on the gap, and the coefficient above all on the assumption that electrons and holes have the same relaxation time. At 300 K they hold only for a perfect crystal, since a real one's defects can outnumber so few carriers. At 300 K the coefficient can be tens of μV/K off, since the sums count no state over 18 kT from the Fermi level.", "Each mass is that of one parabolic band with as many electrons and the same conductivity or Seebeck coefficient. Those are of the electrons alone, and count the undoped crystal's own among them.", "The values without an axis are for grains of all orientations side by side.", "While one sign of carrier conducts, the coefficient depends on how the relaxation time changes with energy, and not on its length. The second set of values has scattering in proportion to the density of states, which in doped crystals missed measurements by more, nearly always falling short, and sometimes had the wrong sign.", "The highest power factor is sought among the dopings of 10¹⁷ to 10²¹ per cm³ that give the coefficient the carriers' own sign, and leave the Fermi level within 0.5 eV of the gap.", "Doping only moves the Fermi level in the static crystal's bands, which is crude at 10²¹ per cm³. Phonon drag and polarons are left out, and whether the crystal can be so doped or so heated isn't calculated.", "The remaining notes are on the crystal's structure and ground state.", "Without spin–orbit coupling, the gap in r²SCAN of a compound of Pb, Bi or Po can be far wider than the real one, as it is in PbTe and Bi₂Te₃."], "structure": {"cell": {"a": 6.414, "c": 12.87}, "sites": [["Zr", "8c", 0, 0, 0.2447], ["Pd", "8d", 0.247, 0.25, 0.125], ["In", "4a", 0, 0, 0], ["Bi", "4b", 0, 0, 0.5]], "relaxed_in": "r²SCAN", "starting_structure": "a calculated one from the Open Quantum Materials Database"}, "values": {"net_doping_per_cm3": [1e+18, 1e+19, 1e+20, 1e+21], "seebeck_coefficient_microvolt_per_K": {"300 K": [-539, -343, -160, -37], "600 K": [-458, -424, -234, -76], "900 K": [-172, -316, -278, -110]}, "seebeck_coefficient_with_scattering_by_density_of_states_microvolt_per_K": {"300 K": [-456, -266, -118, -20], "600 K": [-459, -370, -186, -43], "900 K": [-249, -322, -229, -67]}, "seebeck_coefficient_by_axis_microvolt_per_K": {"a": {"300 K": [-530, -334, -156, -42], "600 K": [-450, -423, -234, -82], "900 K": [-158, -310, -282, -116]}, "c": {"300 K": [-561, -363, -168, -27], "600 K": [-472, -427, -232, -64], "900 K": [-202, -327, -270, -97]}}, "conductivity_over_relaxation_time_1e18_per_ohm_m_s": {"300 K": [0.05, 0.5, 5.0, 42], "600 K": [0.069, 0.49, 4.8, 41], "900 K": [0.52, 0.72, 4.5, 39]}, "conductivity_over_relaxation_time_by_axis_1e18_per_ohm_m_s": {"a": {"300 K": [0.052, 0.52, 5.0, 43], "600 K": [0.07, 0.49, 4.7, 42], "900 K": [0.53, 0.73, 4.5, 41]}, "c": {"300 K": [0.045, 0.46, 5.1, 39], "600 K": [0.068, 0.48, 4.8, 38], "900 K": [0.49, 0.7, 4.4, 35]}}, "undoped_seebeck_coefficient_microvolt_per_K": {"300 K": -298, "600 K": -185, "900 K": -147}, "undoped_seebeck_coefficient_with_scattering_by_density_of_states_microvolt_per_K": {"300 K": -488, "600 K": -292, "900 K": -234}, "undoped_seebeck_coefficient_by_axis_microvolt_per_K": {"a": {"300 K": -302, "600 K": -169, "900 K": -132}, "c": {"300 K": -291, "600 K": -219, "900 K": -179}}, "undoped_conductivity_over_relaxation_time_1e18_per_ohm_m_s": {"300 K": 6.4e-05, "600 K": 0.045, "900 K": 0.51}, "undoped_conductivity_over_relaxation_time_by_axis_1e18_per_ohm_m_s": {"a": {"300 K": 6.6e-05, "600 K": 0.046, "900 K": 0.52}, "c": {"300 K": 5.8e-05, "600 K": 0.043, "900 K": 0.48}}, "undoped_carriers_of_each_sign_per_cm3": {"300 K": 800000000000000.0, "600 K": 6e+17, "900 K": 7.4e+18}, "fermi_level_above_the_conduction_band_bottom_eV": {"300 K": [-0.09, -0.03, 0.05, 0.25], "600 K": [-0.23, -0.12, 0.01, 0.24], "900 K": [-0.25, -0.21, -0.05, 0.22]}, "conductivity_mass_in_electron_masses": {"300 K": [0.56, 0.56, 0.56, 0.68], "600 K": [0.58, 0.58, 0.59, 0.69], "900 K": [0.62, 0.62, 0.63, 0.72]}, "seebeck_mass_in_electron_masses": {"300 K": [1.4, 1.4, 1.4, 1.3], "600 K": [1.4, 1.4, 1.4, 1.3], "900 K": [1.4, 1.4, 1.4, 1.3]}, "highest_power_factor_over_relaxation_time_1e10_W_per_m_K2_s": {"300 K": 13, "600 K": 31, "900 K": 50}, "doping_at_that_power_factor_per_cm3": {"300 K": 1e+20, "600 K": 3e+20, "900 K": 5e+20}, "seebeck_coefficient_at_that_power_factor_microvolt_per_K": {"300 K": -140, "600 K": -153, "900 K": -152}, "gap_of_these_bands_eV": 0.56}, "ground_state": {"method": "r²SCAN", "program": "dft", "energy_above_hull_meV_per_atom": 0, "magnetic_order": "none"}, "notes_on_the_results": {"notes": ["The bands are r²SCAN's, corrected by a fit to HSE06's own levels at 35 k-points. Near the edges the fit misses a point that is left out of it by about 4 meV, on average.", "The bands have a gap of 0.56 eV, against a gap of 0.47 eV in r²SCAN with spin–orbit coupling.", "Within 0.3 eV of their bottom, the conduction bands have minima at Γ (one valley), at a point near k = (0.11, 0, 1) (4 valleys, in one spin–orbit branch, 0.02 eV higher), at the zone-boundary point k = (0, 0, 1) (one valley, shared by 3 bands of one spin, 0.03 eV higher) and at a point near k = (0.01, 0, 0.74) (2 valleys, in one spin–orbit branch, 0.29 eV higher). Here k is in the reciprocal axes of the conventional cell. Valleys with a barrier of under 15 meV between them count as one. Where the coupling parts the spins, a valley that is named for a point may lie beside it.", "The undoped crystal's own electrons and holes change the coefficient by 10 μV/K or more up to 10¹⁸ per cm³ at 600 K and up to 10¹⁹ at 900 K, and the second set's often at heavier doping and lower temperature too. Those values hang on the gap, and on giving electrons and holes the same relaxation time."]}, "run_times": {"this_property": ["r²SCAN+SOC single point with band energies, 7 runs (12 atoms, 75 k-points): from 20 s (bands at 5 k-points) to 46 s (bands at 78 k-points) on 16 vCPUs (AMD EPYC), summing to 3.7 min.", "Gaussian-process model of a hybrid's correction to the bands, 3 runs: 2 to 3 s each on 4 vCPUs (AMD EPYC), summing to 7 s.", "HSE06+SOC single point with band energies, 3 runs (12 atoms, 16 k-points, light settings): from 64 s (bands at 12 k-points) to 1.8 min (bands at 9 k-points) on 32 vCPUs (AMD EPYC), summing to 4.0 min.", "BoltzTraP2, band interpolation and Boltzmann transport (12 atoms, 24 bands, 201 irreducible k-points): 11 s on 4 vCPUs (AMD EPYC).", "BoltzTraP2, band interpolation and search for valleys (12 atoms, 24 bands, 201 irreducible k-points): 11 s on 4 vCPUs (AMD EPYC).", "Together these used 3.1 vCPU-hours."]}}